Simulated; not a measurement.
{"formula": "CePdSb3", "space_group": "Pbcm", "property": "a calculation that gave no result", "of": {"calculation": "relaxation and ground state"}, "method": {"name": "r²SCAN+rVV10", "program": "dft"}, "structure": {"cell": {"a": 12.993, "b": 6.413, "c": 12.581}, "sites": [["Ce", "4c", 0.1976, 0.25, 0], ["Ce", "4d", 0.1916, 0.7228, 0.25], ["Pd", "8e", 0.3956, 0.5466, 0.6338], ["Sb", "4c", 0.4739, 0.25, 0], ["Sb", "4c", 0.7373, 0.25, 0], ["Sb", "4d", 0.2736, 0.2358, 0.25], ["Sb", "4d", 0.4382, 0.5804, 0.25], ["Sb", "8e", 0.0033, 0.5146, 0.6228]], "relaxed_in": null, "starting_structure": "a calculated one from the Open Quantum Materials Database"}, "notes_on_the_results": {"notes": ["It was stopped before it finished."]}, "run_times": {"relaxation_and_ground_state": ["The learned potential PET-MAD, first guess at the structure, which DFT may not use (40 atoms): 17 s on 4 vCPUs (AMD EPYC).", "r²SCAN+rVV10 single point, 29 runs (spin-polarised): from 11 min (40 atoms, 60 k-points, light settings) to 2.6 h (80 atoms, 30 k-points, light settings) on 16 vCPUs (Intel Xeon), summing to 22 h.", "r²SCAN+rVV10 single point, 8 runs (spin-polarised): from 8.6 min (40 atoms, 60 k-points, light settings) to 3.7 h (80 atoms, 30 k-points, light settings) on 32 vCPUs, summing to 8.4 h.", "r²SCAN+rVV10 relaxation, with its SCF unconverged, 2 runs (40 atoms, spin-polarised): 22 min (54 k-points) and 32 min (90 k-points) on 16 vCPUs (Intel Xeon).", "r²SCAN+rVV10 relaxation, 2 runs (40 atoms, spin-polarised): 3.6 h (54 k-points, 7 steps) and 3.7 h (90 k-points, 4 steps) on 32 vCPUs (Intel Xeon).", "r²SCAN+rVV10 relaxation (40 atoms, 90 k-points, spin-polarised, 4 steps): 68 min on 16 vCPUs (Intel Xeon).", "r²SCAN+rVV10 single point, with its SCF unconverged, 11 runs (spin-polarised): from 24 min (40 atoms, 72 k-points, light settings) to 4.1 h (80 atoms, 36 k-points, light settings) on 16 vCPUs (Intel Xeon), summing to 15 h.", "r²SCAN+rVV10 single point, 12 runs (40 atoms): from 38 s (60 k-points, light settings) to 56 min (60 k-points, spin-polarised, light settings) on 16 vCPUs (Intel Xeon), summing to 4.4 h.", "r²SCAN+rVV10 single point, out of memory, 2 runs (80 atoms, spin-polarised, light settings): 3 s (36 k-points) and 3 s (30 k-points) on 32 vCPUs (Intel Xeon).", "r²SCAN+rVV10 single point, unfinished, 2 runs (40 atoms, 60 k-points, spin-polarised, light settings): 5.0 h each on 32 vCPUs (Intel Xeon).", "r²SCAN+rVV10 relaxation, 2 runs (40 atoms, spin-polarised): 18 min (90 k-points, 8 steps) and 36 min (54 k-points, 5 steps) on 16 vCPUs (Intel Xeon).", "Together these used 1531 vCPU-hours."]}}